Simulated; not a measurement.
{"formula": "NaSb5O8", "space_group": "P-1", "property": "Mössbauer parameters", "of": {"nucleus": "121Sb"}, "method": {"name": "r²SCAN", "program": "dft", "known_error": "In our tests its isomer shifts missed 16 measured ones by 0.5 mm/s on average, and its quadrupole couplings missed 83 measured ones of various elements, three of them Sb's, by 10% in the median."}, "notes": ["The parameters are for atoms at rest. Velocities are for the γ ray of 37.13 keV. The coupling is eQVzz, for the ground level's tabulated quadrupole moment Q of −543 mb (Stone, IAEA, INDC(NDS)-0833, 2021). A site's number counts its element's sites in the structure's order.", "The isomer shift is against InSb, from the density at the nucleus by a straight line that is fitted to the measured shifts of 16 sites. In our tests that line put InSb itself at +0.47 mm/s, and not at zero. How well it ranks similar crystals hasn't been tested.", "Spin–orbit coupling is left out, which can move the gradients at and beside Sb. In our tests it moved some heavy elements' by next to nothing, and Bi's in Bi₂Se₃ by over half.", "The remaining notes are on the crystal's structure and ground state.", "The gap in r²SCAN is typically 20 to 30% too narrow, by our tests."], "structure": {"cell": {"a": 7.274, "b": 7.371, "c": 9.759, "alpha": 74.65, "beta": 73.89, "gamma": 86.58}, "sites": [["Na", "2i", 0.2447, 0.4378, 0.4645], ["Sb", "2i", 0.0369, 0.3949, 0.1645], ["Sb", "2i", 0.0366, 0.8184, 0.2261], ["Sb", "2i", 0.2425, 0.9401, 0.474], ["Sb", "2i", 0.3998, 0.2394, 0.8259], ["Sb", "2i", 0.4784, 0.6949, 0.8401], ["O", "2i", 0.0055, 0.8888, 0.4214], ["O", "2i", 0.041, 0.5485, 0.3167], ["O", "2i", 0.0529, 0.3618, 0.9383], ["O", "2i", 0.2525, 0.1912, 0.6986], ["O", "2i", 0.3091, 0.1898, 0.3365], ["O", "2i", 0.3217, 0.4537, 0.0749], ["O", "2i", 0.3541, 0.7986, 0.3143], ["O", "2i", 0.4387, 0.5142, 0.7337]], "relaxed_in": "r²SCAN", "starting_structure": "a measured one from the Crystallography Open Database"}, "values": {"sites": {"Sb1": {"isomer_shift_mm_per_s": -2.81, "quadrupole_coupling_mm_per_s": 16.93, "Vzz_1e21_V_per_m2": -38.6, "asymmetry": 0.05, "Vzz_axis": "at 36° to its shortest bond (to O)"}, "Sb2": {"isomer_shift_mm_per_s": -3.04, "quadrupole_coupling_mm_per_s": 18.44, "Vzz_1e21_V_per_m2": -42.1, "asymmetry": 0.3, "Vzz_axis": "at 37° to its shortest bond (to O)"}, "Sb3": {"isomer_shift_mm_per_s": -2.92, "quadrupole_coupling_mm_per_s": 15.52, "Vzz_1e21_V_per_m2": -35.4, "asymmetry": 0.24, "Vzz_axis": "at 52° to its shortest bond (to O)"}, "Sb4": {"isomer_shift_mm_per_s": -2.34, "quadrupole_coupling_mm_per_s": 15.74, "Vzz_1e21_V_per_m2": -35.9, "asymmetry": 0.21, "Vzz_axis": "at 50° to its shortest bond (to O)"}, "Sb5": {"isomer_shift_mm_per_s": -2.68, "quadrupole_coupling_mm_per_s": 16.44, "Vzz_1e21_V_per_m2": -37.5, "asymmetry": 0.21, "Vzz_axis": "at 51° to its shortest bond (to O)"}}, "mean_isomer_shift_mm_per_s": -2.76}, "ground_state": {"method": "r²SCAN", "program": "dft", "energy_above_hull_meV_per_atom": 0, "magnetic_order": "none"}, "notes_on_the_results": {"notes": ["By Löwdin's projections, Sb1's valence shell holds 1.66 s and 1.98 p electrons, of which the p orbital along the axis of Vzz holds 0.89 electrons, and the two across it 0.54 each on average; Sb2's valence shell holds 1.67 s and 1.96 p electrons, of which the p orbital along the axis of Vzz holds 0.90 electrons, and the two across it 0.53 each on average; Sb5's valence shell holds 1.66 s and 1.96 p electrons, of which the p orbital along the axis of Vzz holds 0.89 electrons, and the two across it 0.54 each on average. These counts move charge from anions to cations, so they compare only between sites with like neighbours, and to about 0.03 electron. In our tests such counts followed large changes of a gradient, but not always those of about 10%. In a few test crystals an s electron was worth about −19 mm/s of shift, and a p electron +1."]}, "run_times": {"this_property": ["r²SCAN single point with electric field gradients (28 atoms, 100 k-points): 24 s on 16 vCPUs (AMD EPYC).", "r²SCAN single point (28 atoms, 100 k-points): 38 s on 16 vCPUs (AMD EPYC).", "Together these used 17 vCPU-minutes."]}}